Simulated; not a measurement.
{"formula": "Cu2FeSiS4", "space_group": "I-42m", "property": "magnetic ordering temperature, exchange couplings and magnons", "method": {"name": "r²SCAN fit to collinear orders' energies, with a classical Monte Carlo", "program": "The DFT code and UppASD 6.0.2", "known_error": "On insulators in our tests, it came within a quarter of the measured ordering temperature for 8 of 17, and was mostly too high."}, "notes": ["These values belong to the calculated collinear order, which may well not be the real one, and another order would have others.", "The couplings are from the energies of collinear orders, with the relaxed crystal held. 12 runs were made, in cells of up to 32 atoms. The k-meshes have 32 to 64 points.", "The Curie–Weiss temperature is much rougher than an ordering temperature, and can have the wrong sign where couplings compete.", "A coupling's neighbours are the number of such pairs that an atom of its first site has, on average.", "With the same couplings, quantum spins S would have mean-field and Curie–Weiss temperatures (S + 1)/S times as large as these classical ones.", "For Cr, Mn, Fe and Ni, r²SCAN's couplings are about 1.2 to 2.2 times too strong (judging by Alaei et al., arXiv:2504.15764). Classical spins order too low, which partly hides that in the temperature.", "The remaining notes are on the crystal's structure and ground state.", "r²SCAN can choose the wrong magnetic order, or give one to a crystal that really has none."], "caution": "Some of these results are doubtful; see the notes after them.", "structure": {"cell": {"a": 5.263, "c": 10.304}, "sites": [["Cu", "4d", 0, 0.5, 0.25], ["Fe", "2a", 0, 0, 0], ["Si", "2b", 0, 0, 0.5], ["S", "8i", 0.2349, 0.2349, 0.378]], "relaxed_in": "r²SCAN", "starting_structure": "a calculated one from the Alexandria database"}, "values": {"neel_temperature_K": 15, "mean_field_temperature_K": 33, "curie_weiss_temperature_K": -60, "model_keeps_the_order": null, "magnon_bandwidth_meV": null, "mean_spins_with_what_they_induce_μB": {"Fe": 4.0}, "chief_couplings": [{"pair": "Fe–Fe", "distance_Å": 5.26, "neighbours": 4, "spins": "half opposed", "J_meV": -1.23}, {"pair": "Fe–Fe", "distance_Å": 6.36, "neighbours": 8, "spins": "half opposed", "J_meV": -0.25}, {"pair": "Fe–Fe", "distance_Å": 7.44, "neighbours": 4, "spins": "opposed", "J_meV": -2.16}]}, "measured": ["Measured on Cu2FeSiS4 (Pmn21): Curie-Weiss temperature -19.5 K (from the magnetic susceptibility, on a polycrystal).", "Measured on Cu2FeSiS4 (Pmn21): Néel temperature 14 K (from the magnetic susceptibility, on a powder)."], "ground_state": {"method": "r²SCAN", "program": "dft", "energy_above_hull_meV_per_atom": 0, "magnetic_order": "antiferromagnetic"}, "notes_on_the_results": {"notes": ["They are fitted to E = −Σ J e·e over pairs of unit vectors, so a positive J favours parallel spins. There are 3 couplings, out to 7.4 Å, which take in those of longer bonds. The fit misses the energies by 0.07 meV per spin, where those energies span 12 meV per spin.", "All of one atom's couplings add up to: Fe +8.65 meV. In such a sum each counts as positive where it favours this order. In the model, parallel spins lie 12 meV per spin above this order, with the structure held.", "Cooled in UppASD, the model ends in a spiral or canted state, 0.02 meV per spin below this order. That gain is 0.5% of the cooled state's energy. In that state the Fe–Fe pairs at 6.36 Å that are parallel in this order have a mean cosine of 0.00, and the Fe–Fe pairs at 6.36 Å that are opposed in this order have a mean cosine of −0.06. The gain is under twice what the fit misses its own energies by, so it doesn't show which state is really lower.", "In a classical Monte Carlo (UppASD) the cooled state orders at 15 K, against 33 K in mean field. That state isn't the collinear order that was calculated, but is nearly level with it and has no net moment either, so its temperatures are taken for the crystal's. In one direction its order has next to no stiffness, since its layers or chains are hardly coupled or since couplings cancel, and a lone layer or chain of such spins never quite orders. So the Monte Carlo's figure is only an estimate: the temperature at which the order spreads across the finite sample that was simulated, or across one of its layers. Whether and where the real crystal orders would depend on its anisotropy and on quantum fluctuations, which are left out.", "The remaining notes are on the crystal's structure and ground state.", "Without a U, the gap in r²SCAN of a compound with moments on an open d shell can be several times too narrow."]}, "run_times": {"this_property": ["r²SCAN single point, 8 runs (spin-polarised): from 11 s (16 atoms, 64 k-points) to 55 s (32 atoms, 45 k-points) on 16 vCPUs, summing to 3.8 min.", "r²SCAN single point, 4 runs (16 atoms, spin-polarised): from 20 s (64 k-points) to 34 s (60 k-points) on 4 vCPUs (AMD EPYC), summing to 1.9 min.", "UppASD, classical Heisenberg Monte Carlo temperature scan with the model's ground state and spin waves (2 spins and 16 couplings per cell, supercells of some thousands of spins): 68 s on 16 vCPUs (Intel Xeon).", "Together these used 86 vCPU-minutes."]}}